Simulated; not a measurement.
{"formula": "YTaO4", "space_group": "P2/c", "property": "lattice thermal conductivity", "of": {"temperature_K": 600}, "method": {"name": "the phonons' Boltzmann equation with three-phonon, four-phonon and isotope scattering, and wave-like tunnelling between branches, on forces from r²SCAN", "program": "The DFT code, phono3py 4.13 and FourPhonon 1.3, with our own scripts for the force constants", "known_error": "In our test of r²SCAN near 300 K on 7 crystals with such strongly damped phonons, it was typically a factor of 1.4 from the measured value, and mostly too low."}, "notes": ["The conductivity is a mean over directions, for the perfect lattice as it is at 0 K, whether or not that survives to this temperature.", "The force constants were fitted to the forces in 118 randomly displaced supercells, with Born charges found by perturbation theory with r²SCAN.", "The strongest bonds set the cubic forces' share, which says little of a loosely held atom.", "The carriers' medians are weighted by the heat that each mode carries, and that of the free path needn't be the product of the other two. These medians follow whichever modes still carry the heat, so more scattering can raise them.", "Branches are counted from the lowest at each wavevector.", "The phonons' mesh has 729 wavevectors, and a listed mode's share of the heat is that of all its equivalent wavevectors together. The modes nearest Γ also stand for the longer waves that the mesh misses, so their shares, and those of the lowest frequencies, depend on the mesh.", "Tunnelling between branches is in the conductivity, and is left out of the shares of the heat and of the medians. Tunnelling isn't calculated again for any figure in grains, with one isotope or without four-phonon scattering.", "The grains' walls are taken to scatter every phonon.", "Wavevectors q are in the reciprocal axes of the conventional cell.", "The values leave out spin–orbit coupling.", "The remaining notes are on the crystal's structure and ground state.", "In a wide-gap oxide of Ti, V, Nb, Ta, Mo or W, the gap in r²SCAN is typically 0 to 15% below the measured edge of absorption, by our tests."], "caution": "Some of these results are doubtful; see the notes after them.", "values": {"conductivity_W_per_m_K": 3.5, "conductivity_by_axis_W_per_m_K": {"a": 3.8, "b": 2.6, "c": 3.9}, "principal_conductivities_W_per_m_K": [2.6, 3.7, 4.1], "isotopically_pure_conductivity_W_per_m_K": 3.5, "conductivity_in_100_nm_grains_W_per_m_K": 2.9, "lattice_thermal_diffusivity_mm2_per_s": 1.1, "isochoric_heat_capacity_MJ_per_m3_K": 3.11, "heat_carriers": {"median_free_path_nm": 8.6, "median_speed_km_per_s": 2.9, "median_lifetime_ps": 2.9, "percent_of_heat_capacity_that_carries_half_the_heat": 1.5}, "frequency_below_which_heat_is_carried_cm-1": {"50%": 78, "90%": 407}, "percent_of_heat_by_frequency_cm-1": {"0 to 100": 61, "100 to 200": 18, "200 to 300": 6, "300 to 400": 4, "400 to 500": 3, "500 to 600": 2, "600 to 700": 3, "over 700": 2}, "percent_of_heat_by_branch": {"1": 17, "2": 27, "3": 21, "4": 3, "5": 3, "6": 2, "7 to 36": 27}, "modes_that_carry_the_most_heat": [{"branch": 3, "at": "q = (0, 0, 1/9)", "equivalent_wavevectors": 2, "frequency_cm-1": 46, "speed_km_per_s": 6.4, "lifetime_ps": 18, "percent_of_heat": 3.6}, {"branch": 3, "at": "q = (1/9, 0, 0)", "equivalent_wavevectors": 2, "frequency_cm-1": 48, "speed_km_per_s": 6.4, "lifetime_ps": 16, "percent_of_heat": 3.3}, {"branch": 2, "at": "q = (1/9, 0, 1/9)", "equivalent_wavevectors": 2, "frequency_cm-1": 37, "speed_km_per_s": 3.4, "lifetime_ps": 36, "percent_of_heat": 1.7}, {"branch": 2, "at": "q = (1/9, 0, −1/9)", "equivalent_wavevectors": 2, "frequency_cm-1": 33, "speed_km_per_s": 3.3, "lifetime_ps": 30, "percent_of_heat": 1.5}, {"branch": 2, "at": "q = (0, 1/9, 0)", "equivalent_wavevectors": 2, "frequency_cm-1": 23, "speed_km_per_s": 3.3, "lifetime_ps": 28, "percent_of_heat": 1.4}, {"branch": 3, "at": "q = (0, 1/9, 1/9)", "equivalent_wavevectors": 4, "frequency_cm-1": 55, "speed_km_per_s": 5.5, "lifetime_ps": 5.4, "percent_of_heat": 1.4}, {"branch": 2, "at": "q = (0, 0, 1/9)", "equivalent_wavevectors": 2, "frequency_cm-1": 21, "speed_km_per_s": 3.0, "lifetime_ps": 30, "percent_of_heat": 1.3}, {"branch": 2, "at": "q = (1/9, 1/9, 0)", "equivalent_wavevectors": 4, "frequency_cm-1": 33, "speed_km_per_s": 3.2, "lifetime_ps": 14, "percent_of_heat": 1.3}], "heat_capacity_weighted_anharmonic_linewidth_percent_of_frequency": 4.1, "cubic_forces_at_classical_thermal_displacements_percent_of_harmonic": 20, "four_phonon_percent_of_heat_carrying_phonons_scattering": 9, "tunnelling_percent_of_conductivity": 15}, "structure": {"cell": {"a": 5.115, "b": 5.459, "c": 5.305, "beta": 96.47}, "sites": [["Y", "2e", 0, 0.2339, 0.25], ["Ta", "2f", 0.5, 0.6947, 0.25], ["O", "4g", 0.2513, 0.0841, 0.5994], ["O", "4g", 0.2683, 0.4367, 0.9925]], "relaxed_in": "r²SCAN", "starting_structure": "a measured one from the Crystallography Open Database"}, "ground_state": {"method": "r²SCAN", "program": "dft", "energy_above_hull_meV_per_atom": 0, "magnetic_order": "none"}, "notes_on_the_results": {"notes": ["The direction of the lowest principal value lies along b.", "The conductivity would be 8% higher without four-phonon scattering, and unchanged in the relaxation-time approximation.", "Our own correction for the longest sound waves, which phono3py's mesh samples poorly, gives 10% of the conductivity.", "At 600 K its phonons are strongly damped. Heat then also shifts their frequencies, which is left out, and can change the value by a third or more.", "A separate calculation of its harmonic spectrum, by frozen waves, found no imaginary mode at its own wavevectors."]}, "run_times": {"this_property": ["Drawing of randomly displaced supercells: 2 s on 4 vCPUs (Intel Xeon).", "r²SCAN single point, 32 runs: from 10 s (60 atoms, 2×2×2 k-mesh) to 23 s (60 atoms, 12 k-points) on 16 vCPUs, summing to 7.6 min.", "r²SCAN single point, 90 runs: from 10 s (36 atoms, 2×2×2 k-mesh) to 52 s (60 atoms, 6 k-points) on 4 vCPUs, summing to 35 min.", "r²SCAN DFPT permittivity and Born charges with their ground state (12 atoms, 72 k-points, 288-point k-mesh for the field's response in a reduced basis): 1.9 min on 16 vCPUs (AMD EPYC).", "phono3py and FourPhonon, phonon Boltzmann transport with three-phonon scattering and randomly sampled four-phonon processes, after a fit of force constants to given forces (12 atoms, 729 three-phonon q-points): 5.7 min on 16 vCPUs (AMD EPYC).", "Together these used 6.4 vCPU-hours."]}}